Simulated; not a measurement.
{"formula": "AgF2", "space_group": "Cmce", "property": "magnetic ground state among collinear orders", "method": {"name": "r²SCAN+rVV10", "program": "dft", "known_error": "On insulators without a U in our tests, it told rightly whether a magnet has a net moment or is an antiferromagnet in 124 of 135, missed measured ordered moments by 0.4 μB on average, and gave an order to 9 of 22 that really have none. Its competing phases and elements may have used any of our builds. Put on one zero, their energies agreed within 0.13 meV per atom in nine of ten, but about one magnetic run in fifty ended in another state."}, "notes": ["The moments are spins alone, and a site's is that within a sphere whose radius is about 0.4 of its atom's shortest bond.", "Without a U, the gap in r²SCAN+rVV10 of a compound with moments on an open d shell can be several times too narrow."], "caution": "Some of these results are doubtful; see the notes after them.", "structure": {"cell": {"a": 5.626, "b": 5.624, "c": 5.147}, "sites": [["Ag", "4a", 0, 0, 0], ["F", "8e", 0.25, 0.1529, 0.25]], "relaxed_in": "r²SCAN+rVV10", "starting_structure": "a calculated one from the Alexandria database"}, "values": {"magnetic_order": "antiferromagnetic", "kind_of_order_is_decided_in_this_method": true, "net_moment_μB_per_formula_unit": 0.0, "site_moments_μB": {"Ag": [0.49, -0.49]}, "list_of_orders": [{"order": "the ground state's order (spins opposed in all of the Ag–Ag pairs at 3.78 Å, all at 3.82 Å and none at 3.96 Å)", "energy_meV_per_magnetic_atom": -46}, {"order": "spins opposed in all of the Ag–Ag pairs at 3.78 Å, half at 3.82 Å and half at 3.96 Å", "energy_meV_per_magnetic_atom": -45}, {"order": "spins opposed in all of the Ag–Ag pairs at 3.78 Å, none at 3.82 Å and all at 3.96 Å", "energy_meV_per_magnetic_atom": -44}, {"order": "spins opposed in half of the Ag–Ag pairs at 3.78 Å, half at 3.82 Å and none at 3.96 Å", "energy_meV_per_magnetic_atom": -28}, {"order": "parallel spins (0.6 μB on Ag)", "energy_meV_per_magnetic_atom": 0}]}, "ground_state": {"method": "r²SCAN+rVV10", "program": "dft", "energy_above_hull_meV_per_atom": 0}, "notes_on_the_results": {"notes": ["By their coarse meshes of k-points, the list's energies can be several meV off.", "The crystal's relaxation began in space group Pbcn with 12 atoms in the primitive cell, and ended within 0.03 Å of the higher symmetry of space group Cmce.", "Spins are opposed in all of the Ag–Ag pairs at 3.81 Å and in none at 3.98 Å. The spins form alternating (001) layers, 2.6 Å apart.", "This is the lowest state found from 21 collinear starts. The list's distances and energies, per Ag, are from rougher runs with fewer k-points, on the structure relaxed from parallel spins. With the two compared states relaxed and with the full k-points, this state lies 61 meV per Ag below parallel spins. The list leaves out further states, from −27 up. In the list, the state at 0 is a metal."]}}